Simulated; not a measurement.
{"formula": "ZnAlPSe", "space_group": "R3m", "property": "infrared spectrum", "method": {"name": "r²SCAN, from the harmonic vibrations at Γ and the Born charges", "program": "dft", "known_error": "In our tests of r²SCAN on 200 measured infrared and Raman lines of 41 crystals, half of the frequencies were within 1.6% and nine in ten within 7%, soft ones worst, but no intensity was compared with a measurement."}, "notes": ["By symmetry, the optical modes are 3A1 + 3E, seen in both Raman and infrared spectra.", "Only a few kinds of bond are examined in naming a mode's motion, so it may also stretch others.", "The lines are at their harmonic, transverse frequencies. Stability away from Γ wasn't calculated. Intensities are areas, averaged over directions and for a mole of the formula as it's written. A relative one has the largest as 100. Brackets give the direction of the field that is absorbed. Only the main shares of the kinetic energy are given.", "The remaining notes are on the crystal's structure and ground state.", "The gap in r²SCAN is typically 20 to 30% too narrow, by our tests."], "values": {"infrared_active_lines": 6, "strongest_line_cm-1": 437, "its_intensity_km_per_mol": 737, "total_intensity_km_per_mol": 1390, "highest_polar_longitudinal_frequency_cm-1": 473, "lines": [{"frequency_cm-1": 83, "symmetry": "E (⊥ c)", "relative_intensity": 0, "raman_active": true, "kinetic_energy": "P 37%, Al 34%, Zn 18%"}, {"frequency_cm-1": 198, "symmetry": "E (⊥ c)", "relative_intensity": 26, "raman_active": true, "kinetic_energy": "Se 50%, Zn 49%"}, {"frequency_cm-1": 204, "symmetry": "A1 (∥ c)", "relative_intensity": 9, "raman_active": true, "kinetic_energy": "Zn 51%, Se 46%"}, {"frequency_cm-1": 313, "symmetry": "A1 (∥ c)", "relative_intensity": 0, "raman_active": true, "kinetic_energy": "P 41%, Al 30%, Zn 16%", "motion": "stretches Zn–P"}, {"frequency_cm-1": 372, "symmetry": "A1 (∥ c)", "relative_intensity": 53, "raman_active": true, "kinetic_energy": "Al 55%, P 42%"}, {"frequency_cm-1": 437, "symmetry": "E (⊥ c)", "relative_intensity": 100, "raman_active": true, "kinetic_energy": "Al 53%, P 47%", "motion": "stretches Al–P"}]}, "structure": {"cell": {"a": 3.924, "c": 19.337}, "sites": [["Zn", "3a", 0, 0, 0], ["Al", "3a", 0, 0, 0.4908], ["P", "3a", 0, 0, 0.1207], ["Se", "3a", 0, 0, 0.617]], "relaxed_in": "r²SCAN", "starting_structure": "a calculated one, made by putting other elements into a structure from the Materials Project or the Crystallography Open Database and relaxing it with the learned potential PET-OMat"}, "ground_state": {"method": "r²SCAN", "program": "dft", "energy_above_hull_meV_per_atom": 9, "magnetic_order": "none"}, "notes_on_the_results": {"notes": ["The Born charges, as means over directions and each element's atoms, are 1.92 for Zn, 2.37 for Al, −2.17 for P and −2.11 for Se."]}, "run_times": {"this_property": ["r²SCAN DFPT Γ-point phonons, permittivity and Born charges with their ground state (4 atoms, 196 k-points, further k-points of its own for the field's response): 34 s on 4 vCPUs (AMD EPYC)."]}}